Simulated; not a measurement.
{"material": "amorphous SiO₂/largely crystalline HfO₂ with an oxide layer of 75% P and 25% Y", "family": "dipole layers between amorphous silica and largely crystalline hafnia", "design": {"dopant": "P", "codopant": "Y", "share": 25}, "added_cations_1e14_per_cm2": {"P": 5.44, "Y": 1.81}, "method": "Learned potentials made this structure. NEP89 quenched the two films, and PET-MAD relaxed them, and then, with every mass set to 25 u, melted the middle of the stack at 5000 K, held it at 3200 K for 4.5 ps, cooled it to 1400 K in 9 ps and then to 100 K, and relaxed it. r²SCAN at 500 eV (PAW, Γ point, dipole correction) then relaxed it for up to 12 steps, towards 0.12 eV/Å. Atoms tagged 0 stayed where the potentials put them, and those tagged 2 moved as one body. The undoped stacks' and crystalline oxides' values were calculated beforehand in the DFT code, with the same PAW files. A threshold shift is the vacuum step of a blank, which is the same stack with a layer of HfO₂, less this stack's. Each film's order is measured by the strongest Bragg peak of its outermost 12 cations, which is 1 in a perfect crystal. With only that many atoms, even a glass has a sizeable peak by chance. They are mostly atoms that are held during the melt, so either film can be less ordered nearer the layer. A cell counts only if a chain of bonds to oxygen joins the silica to the hafnia. By our own rule, a bond is within 1.25 times the sum of two covalent radii, or 3.1 Å for Ag, Cd, Hg, Tl, Pb, Bi and Po. This test wasn't applied to the blank's cells, or to those of the check against measurements. In trials with P alone, no chain of bonds joined the silica to the hafnia in 3 of 16 cells. The shift of such a cell is that of two separate faces with the oxide between them, and not of a bonded gate stack.", "check_against_measurements": "This method missed its check: for six elements, differences between mean shifts were 0.32 V off, where 0.25 was allowed and predicting no change gives 0.44. That supports a large change's direction, and not its size. The other quantities are unchecked. No measured shift was compared for P. Measured with Y alone, in other stacks: −0.14 V for 0.1 nm of its oxide, and −0.22 V for 0.7 nm (Zheng et al., IEEE Transactions on Electron Devices, 2022).", "limits": "There is no silicon channel, gate metal or fixed charge, and the layer was put at the interface by hand. The potentials have no explicit long-range electrostatics. PET-MAD's energies favour large dipoles more than r²SCAN's do, so it probably exaggerates differences between layers. The slab's free faces can set its gap. The melt's height is fixed by an assumed volume for each oxide, which the added thickness mostly repeats.", "zero_of_the_shifts": "The blank only adds HfO₂ to HfO₂, which should shift nothing, yet its vacuum step lies 0.26 ± 0.05 V from that of the stack with no layer, for an unknown cause. So the zero of these shifts is unsure by about that much, and those from the blank were mostly more negative than the measured ones.", "threshold_shift_of_all_cells_V": {"mean": -0.42, "standard_error": 0.111, "cells": 114, "mean_from_the_stack_with_no_layer": -0.139}, "r2SCAN": {"vacuum_step_hafnia_less_silica_eV": -0.541, "slab_gap_eV": 4.237, "highest_filled_state_shares": {"O": 0.96, "Si": 0.0, "Hf": 0.04, "P": 0.0, "Y": 0.0}, "lowest_empty_state_shares": {"O": 0.4, "Si": 0.0, "Hf": 0.6, "P": 0.0, "Y": 0.0}, "threshold_shift_V": -0.984, "largest_force_left_eV_per_angstrom": 0.087, "dopants": {"P": {"effective_coordination_number": 3.91, "oxygen_bond_angstrom": 1.536, "share_of_its_oxygens_on_Si": 0.25, "share_of_its_oxygens_on_Hf": 0.5}, "Y": {"effective_coordination_number": 4.33, "oxygen_bond_angstrom": 2.217, "share_of_its_oxygens_on_Si": 0.0, "share_of_its_oxygens_on_Hf": 0.44}}, "strongest_Bragg_peak_of_the_outermost": {"Hf": 1.0, "Si": 0.7}, "fewest_bonds_to_cut_to_part_the_films": 5, "Si_O_Si_bridges": 45, "oxygens_on_one_Si": 6, "O_O_bonds": 0}, "structure_from_the_learned_potentials": {"cell_angstrom": [10.5, 10.5, 30.0], "elements": "O Si Si O O O Si O O O O Si O Si Si O Si Si O O O Si Si O O O O O O O O O Si O O O Si Si O O O Si O O O O Si O Si O Si O O O O Si O O Si Si O O Si Si O O Si O Si O O O Hf O O Hf O O Hf O O O Hf Hf Hf O O Hf O O Hf O O Hf O O O Hf O O O O O O Hf Hf O O O O O O O O O O O Hf Hf O O O O O O Hf Hf O O Hf O O Hf Hf Hf O O O O Hf O Hf Hf Hf O P Y O O O O P P P Y O O O O O O O O O O P P O O O", "tags": "11011110011110101111101110110111100101000000001100000110011111001001000012212211222112212211122211111112211121121222122111212212221122222111122111111111111111111111111111", "positions_angstrom": [[1.446, 2.461, 9.56], [1.676, 7.958, 9.318], [0.545, 3.571, 8.808], [0.848, 3.044, 12.028], [0.068, 4.668, 9.922], [8.291, 3.001, 11.898], [4.819, 2.29, 11.501], [4.433, 6.752, 5.221], [5.133, 9.379, 5.717], [8.447, 9.298, 10.433], [4.853, 5.496, 9.452], [10.083, 6.112, 10.46], [8.018, 0.374, 12.435], [8.955, 9.348, 6.858], [5.272, 9.915, 11.891], [5.259, 4.156, 5.277], [9.706, 7.012, 13.368], [7.999, 9.313, 12.013], [1.506, 8.79, 12.824], [5.15, 1.976, 9.935], [7.283, 5.436, 12.472], [8.358, 6.497, 8.111], [2.416, 9.614, 11.738], [5.684, 3.494, 12.096], [3.309, 2.796, 11.486], [4.256, 7.725, 7.659], [8.693, 6.431, 9.695], [10.081, 6.106, 12.091], [6.817, 6.023, 8.035], [5.205, 0.97, 12.364], [8.569, 3.44, 18.73], [6.46, 8.935, 12.379], [5.861, 0.657, 9.339], [9.848, 2.943, 7.834], [9.446, 10.3, 8.072], [3.862, 9.341, 12.388], [4.066, 5.213, 5.655], [1.875, 2.193, 11.106], [5.896, 3.523, 7.688], [5.955, 1.586, 5.762], [10.474, 4.151, 5.544], [6.244, 3.152, 6.142], [1.408, 8.662, 7.895], [2.59, 8.597, 5.654], [10.284, 9.016, 5.932], [8.441, 7.936, 7.432], [7.102, 4.04, 11.592], [9.668, 1.107, 10.583], [6.064, 0.06, 6.376], [7.864, 3.404, 5.955], [1.165, 8.214, 6.362], [2.559, 4.74, 5.208], [1.379, 4.453, 7.711], [7.443, 0.95, 9.314], [1.928, 0.62, 11.494], [1.242, 4.994, 6.159], [0.971, 6.608, 6.19], [2.518, 6.588, 9.231], [9.019, 1.573, 12.042], [8.82, 0.141, 9.552], [5.417, 9.915, 10.277], [7.06, 4.242, 9.992], [9.262, 3.897, 6.619], [3.867, 6.323, 8.448], [2.425, 8.988, 10.273], [5.434, 0.229, 7.875], [4.122, 8.143, 6.06], [0.37, 7.468, 10.08], [6.134, 4.733, 8.749], [9.126, 5.378, 7.261], [7.634, 10.082, 6.218], [3.843, 5.244, 7.254], [0.304, 2.445, 17.954], [5.475, 7.667, 22.976], [5.474, 10.39, 22.782], [8.796, 4.046, 20.901], [8.974, 7.666, 22.974], [7.226, 5.18, 24.737], [8.693, 7.707, 20.261], [0.138, 3.586, 20.747], [8.977, 10.39, 22.783], [0.224, 2.74, 24.787], [8.974, 3.887, 24.364], [5.422, 2.6, 20.215], [4.114, 5.188, 18.719], [3.724, 5.181, 24.737], [8.973, 2.416, 22.974], [2.639, 1.085, 15.719], [3.724, 7.989, 24.789], [7.224, 2.739, 24.792], [6.452, 9.681, 18.698], [4.339, 1.936, 15.563], [7.256, 6.576, 21.202], [8.976, 9.136, 24.366], [0.225, 7.989, 24.789], [0.225, 10.431, 24.74], [8.083, 5.477, 17.116], [1.901, 7.159, 20.214], [5.652, 8.629, 17.087], [4.542, 9.147, 19.648], [7.006, 9.042, 20.526], [4.087, 6.01, 16.89], [0.357, 1.043, 21.161], [0.224, 5.181, 24.737], [1.975, 3.886, 24.364], [3.698, 7.933, 16.896], [2.455, 7.597, 18.371], [3.14, 10.268, 17.332], [7.224, 10.429, 24.739], [3.726, 1.56, 21.042], [5.336, 3.607, 18.362], [8.976, 5.14, 22.78], [2.184, 5.221, 19.654], [1.975, 10.389, 22.782], [5.475, 5.141, 22.781], [5.475, 2.416, 22.977], [5.416, 6.495, 19.235], [5.475, 3.887, 24.364], [7.224, 6.552, 23.264], [8.018, 8.11, 18.426], [9.792, 9.381, 20.364], [7.246, 2.763, 21.012], [1.975, 2.415, 22.974], [5.318, 0.965, 18.996], [3.725, 2.74, 24.79], [3.724, 1.3, 23.265], [5.477, 7.67, 20.777], [7.225, 7.988, 24.791], [1.974, 5.14, 22.781], [1.975, 9.136, 24.365], [4.122, 4.058, 20.597], [3.614, 7.003, 21.209], [0.224, 6.551, 23.263], [5.476, 9.137, 24.366], [0.223, 1.301, 23.264], [1.974, 7.667, 22.973], [3.724, 10.43, 24.74], [9.998, 1.574, 13.332], [10.422, 4.516, 17.633], [2.184, 3.363, 20.807], [0.102, 6.917, 21.039], [7.224, 1.301, 23.266], [3.724, 6.552, 23.263], [3.349, 0.273, 19.278], [7.846, 0.451, 18.057], [0.36, 10.424, 20.141], [7.569, 7.642, 16.363], [6.377, 6.702, 14.592], [8.716, 6.167, 14.373], [0.352, 7.517, 14.454], [8.989, 5.659, 19.467], [0.618, 2.69, 13.582], [9.002, 4.82, 18.117], [7.236, 5.591, 14.053], [5.964, 3.019, 16.235], [2.76, 7.974, 15.02], [8.947, 8.342, 12.865], [1.685, 2.422, 16.661], [1.743, 9.645, 20.115], [9.622, 1.442, 16.597], [1.862, 1.902, 13.99], [2.116, 2.243, 19.183], [1.265, 9.918, 15.06], [7.26, 1.393, 15.853], [6.982, 4.247, 14.665], [8.34, 0.592, 16.578], [1.504, 8.597, 14.399], [8.463, 9.675, 15.993], [0.176, 0.548, 18.764], [0.171, 3.84, 14.356]]}, "structure_after_r2SCAN": {"cell_angstrom": [10.5, 10.5, 30.0], "elements": "O Si Si O O O Si O O O O Si O Si Si O Si Si O O O Si Si O O O O O O O O O Si O O O Si Si O O O Si O O O O Si O Si O Si O O O O Si O O Si Si O O Si Si O O Si O Si O O O Hf O O Hf O O Hf O O O Hf Hf Hf O O Hf O O Hf O O Hf O O O Hf O O O O O O Hf Hf O O O O O O O O O O O Hf Hf O O O O O O Hf Hf O O Hf O O Hf Hf Hf O O O O Hf O Hf Hf Hf O P Y O O O O P P P Y O O O O O O O O O O P P O O O", "tags": "11011110011110101111101110110111100101000000001100000110011111001001000012212211222112212211122211111112211121121222122111212212221122222111122111111111111111111111111111", "positions_angstrom": [[1.42, 2.424, 9.531], [1.67, 7.959, 9.323], [0.545, 3.571, 8.808], [0.779, 3.084, 11.938], [0.068, 4.677, 9.903], [8.167, 2.912, 11.866], [4.77, 2.3, 11.449], [4.433, 6.752, 5.221], [5.133, 9.379, 5.717], [8.392, 9.298, 10.421], [4.853, 5.493, 9.449], [10.068, 6.104, 10.468], [8.07, 0.301, 12.509], [8.955, 9.348, 6.858], [5.22, 9.957, 11.898], [5.259, 4.156, 5.277], [9.563, 6.916, 13.366], [7.94, 9.278, 12.004], [1.457, 8.666, 12.752], [5.114, 1.99, 9.888], [7.263, 5.389, 12.394], [8.358, 6.497, 8.111], [2.341, 9.601, 11.739], [5.577, 3.565, 11.982], [3.24, 2.708, 11.463], [4.256, 7.725, 7.659], [8.69, 6.438, 9.691], [10.021, 6.047, 12.09], [6.817, 6.023, 8.035], [5.231, 1.023, 12.336], [7.677, 3.258, 18.527], [6.39, 8.961, 12.377], [5.839, 0.662, 9.339], [9.848, 2.943, 7.834], [9.446, 10.3, 8.072], [3.791, 9.443, 12.411], [4.066, 5.213, 5.655], [1.794, 2.148, 11.091], [5.896, 3.523, 7.688], [5.955, 1.586, 5.762], [10.474, 4.151, 5.544], [6.244, 3.152, 6.142], [1.408, 8.662, 7.895], [2.59, 8.597, 5.654], [10.284, 9.016, 5.932], [8.441, 7.936, 7.432], [7.05, 4.003, 11.534], [9.635, 1.09, 10.601], [6.064, 0.06, 6.376], [7.864, 3.404, 5.955], [1.165, 8.214, 6.362], [2.559, 4.74, 5.208], [1.379, 4.453, 7.711], [7.422, 0.95, 9.316], [1.768, 0.586, 11.53], [1.242, 4.994, 6.159], [0.971, 6.608, 6.19], [2.52, 6.596, 9.228], [8.98, 1.545, 12.066], [8.798, 0.137, 9.552], [5.361, 9.941, 10.283], [7.089, 4.216, 9.943], [9.262, 3.897, 6.619], [3.867, 6.323, 8.448], [2.417, 9.013, 10.256], [5.434, 0.229, 7.875], [4.122, 8.143, 6.06], [0.375, 7.455, 10.101], [6.134, 4.733, 8.749], [9.126, 5.378, 7.261], [7.634, 10.082, 6.218], [3.843, 5.244, 7.254], [-0.278, 2.242, 17.835], [4.753, 7.38, 22.796], [4.752, 10.103, 22.602], [8.098, 3.788, 20.712], [8.252, 7.379, 22.794], [6.504, 4.893, 24.557], [8.028, 7.466, 20.157], [-0.585, 3.282, 20.368], [8.255, 10.103, 22.603], [-0.498, 2.453, 24.607], [8.252, 3.6, 24.184], [4.729, 2.387, 20.153], [3.416, 4.879, 18.539], [3.002, 4.894, 24.558], [8.251, 2.129, 22.794], [2.305, 1.098, 15.685], [3.002, 7.702, 24.609], [6.502, 2.452, 24.613], [5.877, 9.503, 18.559], [3.992, 1.984, 15.766], [6.54, 6.315, 21.024], [8.254, 8.85, 24.186], [-0.497, 7.702, 24.609], [-0.497, 10.144, 24.56], [7.334, 5.283, 16.967], [1.189, 6.874, 20.041], [5.194, 8.465, 16.93], [3.888, 8.784, 19.235], [6.316, 8.79, 20.386], [3.456, 5.868, 16.814], [-0.327, 0.804, 20.99], [-0.498, 4.894, 24.558], [1.253, 3.6, 24.184], [3.205, 7.804, 17.022], [1.692, 7.413, 18.236], [2.612, 10.174, 17.22], [6.502, 10.142, 24.56], [3.001, 1.32, 20.923], [4.714, 3.354, 18.315], [8.254, 4.853, 22.6], [1.482, 4.955, 19.474], [1.253, 10.102, 22.603], [4.753, 4.854, 22.601], [4.753, 2.129, 22.797], [4.719, 6.172, 19.102], [4.753, 3.6, 24.184], [6.502, 6.265, 23.084], [7.474, 7.943, 18.309], [9.177, 9.118, 20.201], [6.566, 2.523, 20.897], [1.253, 2.128, 22.795], [4.716, 0.684, 19.059], [3.003, 2.453, 24.61], [3.002, 1.013, 23.086], [4.78, 7.404, 20.584], [6.503, 7.702, 24.611], [1.252, 4.854, 22.601], [1.253, 8.85, 24.185], [3.378, 3.814, 20.484], [2.909, 6.788, 21.028], [-0.498, 6.264, 23.083], [4.754, 8.85, 24.186], [-0.499, 1.014, 23.084], [1.252, 7.38, 22.793], [3.002, 10.144, 24.561], [9.942, 1.709, 13.354], [9.642, 4.255, 17.472], [1.483, 3.085, 20.672], [-0.612, 6.618, 20.892], [6.502, 1.014, 23.086], [3.002, 6.265, 23.083], [2.716, 0.047, 19.171], [7.165, 0.309, 17.771], [-0.28, 10.184, 19.968], [7.087, 7.55, 16.222], [6.135, 6.523, 14.427], [8.533, 6.106, 14.368], [0.185, 7.501, 14.42], [8.283, 5.429, 19.305], [0.555, 2.841, 13.507], [8.24, 4.599, 17.966], [7.096, 5.464, 13.969], [5.743, 2.982, 16.237], [2.528, 7.998, 15.055], [8.825, 8.226, 12.805], [1.115, 2.3, 16.555], [1.113, 9.434, 19.968], [9.051, 1.307, 16.46], [1.804, 2.081, 13.944], [1.513, 1.978, 19.032], [1.035, 9.961, 14.834], [6.778, 1.242, 15.518], [6.858, 4.097, 14.523], [7.784, 0.444, 16.335], [1.326, 8.581, 14.328], [7.996, 9.53, 15.781], [-0.465, 0.315, 18.595], [0.123, 4.048, 14.198]]}, "notes_on_the_results": {"note": "This is one small cell. Its step scatters from cell to cell by 0.6 to 1.2 V, depending on the layer, so only the mean of many is a prediction. A state's shares are as the DFT code divides it among the atoms, and another division would give other shares. In 26 of the 114 cells in the mean, cutting 3 bonds or fewer would part the two films. The other 88 have a mean shift of −0.44 ± 0.13 V."}, "run_times": ["melt and quench of 2 cells with the learned potential PET-MAD, 64 runs (170 atoms): 2,610 to 5,539 s each on 4 vCPUs (AMD EPYC, Intel Xeon).", "r²SCAN relaxation, 128 runs (170 atoms): 126 to 662 s each on 16 vCPUs (AMD EPYC, Intel Xeon).", "HSE06 single point, 3 runs (170 atoms): 481 to 887 s each on 16 vCPUs (AMD EPYC, Intel Xeon)."]}